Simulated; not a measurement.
{"material": "amorphous W₆₄Y₃₆", "family": "amorphous metals", "design": {"base": "W", "second": "Y", "second_percent": 36, "third": null, "third_percent": 0, "fourth": null, "fourth_percent": 0}, "nominal_atomic_percent": {"W": 64.0, "Y": 36.0}, "method": "One cell of this glass, which learned potentials quenched from the melt and DFT then relaxed. One cell's values scatter about the glass's. So fast a quench leaves more disorder than a real glass has, and the composition may really crystallise or unmix. VASP then calculated the cells in r²SCAN at one k-point, without spin. A cell counts as relaxed if no force is over 0.15 eV/Å. For the moduli, our DFT code relaxed the atoms of this cell further, to a tolerance of 0.01 eV/Å, in r²SCAN at one k-point, at VASP's volume and with spin treated as in VASP. Atoms moved by up to 0.26 Å, so the moduli are of a slightly different structure from the other values'. Our DFT code then relaxed the atoms again under each of six strains, at ±1%. A cell gives no moduli if an atom then moves by over 0.15 Å. One k-point is coarse for a metal, so a finer mesh could move the moduli either way. The moduli are Voigt's averages, an upper bound. Neighbours are counted within the mean of their solid-angle shells, and their means are over the atoms. The mean bond length averages each kind of bond's median. The formation energy is from the elements' crystals and molecules, whose runs had their own cutoff and k-meshes, with no correction.", "check_against_measurements": {"summary": "Against measurements on amorphous metals, this method's mean error, and its root-mean-square error in a change, were: density 3% high and 9% (31 cases); Young's modulus 9% low and 17% (58 cases, and 2 with no value). Over amorphous materials of all sorts, they were 1% high and 2% for 50 bond lengths, and 1% high and 13% for 53 coordination numbers. No formation energy or thermal conductivity was compared. Magnetisations were compared almost only for alloys rich in Fe, Co and Ni. The spins start parallel, so a dilute alloy can keep a moment here and really be no ferromagnet, as Co₄₅Y₅₅ did, with 0.12 T. Moduli for which DFT relaxed the atoms under strain, as here, weren't compared with measurements. In those that were, a learned potential proposed how the atoms shift, which relaxes them less fully, and so gives stiffer values. So this record's method is probably further below measured moduli, on average, than that comparison shows.", "properties": {"density": {"bar": "missed, with an error in a change of 9%, against a bar of 5.5% and 80% for predicting no change", "least_change_taken_as_resolved": "10%"}, "Young's modulus": {"bar": "unchecked", "least_change_taken_as_resolved": "22%"}}}, "caution": "Some of these results are doubtful; see the notes after them.", "atoms_in_the_cell": {"W": 64, "Y": 36}, "density_g_per_cm3": 11.56, "youngs_modulus_gpa": 62.545, "mean_coordination": 12.66, "mean_bond_length_angstrom": 3.131, "formation_energy_ev_per_atom": 0.431, "bulk_modulus_gpa": 99.528, "shear_modulus_gpa": 22.413, "failures": [], "structure_from_the_learned_potential": {"cubic_cell_side_angstrom": 12.941, "positions_angstrom": {"W": [[1.833, 10.448, 0.04], [9.874, 3.445, 8.138], [7.953, 7.539, 8.283], [7.438, 10.416, 12.783], [7.299, 0.536, 0.019], [12.937, 1.758, 0.996], [1.287, 10.549, 2.637], [2.19, 12.86, 0.939], [8.509, 2.996, 0.407], [12.801, 9.164, 5.167], [6.755, 5.032, 1.547], [4.751, 11.966, 12.68], [8.719, 6.696, 2.963], [9.278, 5.768, 0.6], [7.368, 4.998, 11.848], [11.042, 8.404, 3.325], [1.293, 5.464, 11.33], [5.713, 3.071, 12.605], [12.326, 2.921, 3.541], [6.882, 2.356, 2.281], [1.15, 2.983, 9.817], [9.475, 6.732, 10.761], [4.21, 10.827, 1.888], [11.833, 6.095, 12.546], [12.566, 7.97, 7.702], [11.611, 0.488, 5.159], [0.921, 5.534, 8.239], [1.018, 7.455, 3.618], [6.337, 6.9, 10.137], [11.592, 10.561, 7.376], [12.28, 11.854, 0.64], [9.223, 3.979, 3.076], [10.536, 6.215, 8.194], [7.517, 7.656, 12.707], [1.351, 7.932, 12.286], [2.77, 8.398, 1.662], [0.706, 11.694, 5.216], [11.329, 2.051, 9.92], [11.532, 10.96, 2.919], [3.037, 12.454, 3.568], [7.907, 9.128, 10.448], [6.49, 12.563, 2.197], [11.883, 4.81, 9.828], [10.35, 2.805, 5.196], [5.721, 4.211, 9.963], [12.383, 7.324, 10.263], [8.09, 4.894, 9.159], [10.386, 11.164, 5.238], [12.856, 8.411, 1.46], [9.477, 11.94, 0.437], [10.011, 4.029, 11.43], [11.361, 6.069, 2.307], [12.711, 3.367, 11.996], [3.306, 4.187, 10.472], [1.741, 7.037, 6.239], [11.1, 3.719, 1.171], [4.254, 3.707, 1.981], [1.636, 1.187, 5.137], [4.545, 1.17, 1.227], [10.608, 1.334, 12.404], [10.356, 8.874, 9.145], [2.176, 2.161, 2.587], [0.229, 0.21, 3.001], [2.505, 2.935, 12.776]], "Y": [[6.698, 7.942, 5.296], [0.58, 0.193, 8.084], [3.86, 12.594, 6.922], [1.982, 4.266, 4.797], [12.569, 3.072, 7.058], [5.266, 9.159, 8.107], [4.687, 1.813, 4.451], [0.627, 0.391, 11.353], [6.696, 2.456, 7.587], [3.9, 6.348, 3.544], [9.824, 8.362, 5.992], [4.826, 9.098, 11.985], [10.042, 0.946, 2.44], [12.778, 10.194, 10.423], [3.071, 3.012, 7.641], [4.288, 5.962, 12.73], [2.715, 7.402, 9.581], [8.083, 0.923, 4.923], [3.242, 9.395, 4.678], [5.961, 8.275, 2.126], [8.594, 5.189, 6.098], [4.075, 1.328, 10.725], [10.375, 8.934, 12.852], [8.523, 10.238, 2.851], [6.39, 11.845, 10.166], [6.362, 4.483, 4.323], [11.871, 5.802, 5.3], [10.04, 0.467, 7.67], [9.844, 11.735, 10.557], [5.011, 5.791, 7.426], [5.912, 11.289, 4.74], [2.99, 11.052, 10.291], [1.756, 9.957, 7.477], [8.212, 10.708, 7.524], [8.033, 1.982, 10.452], [1.181, 5.089, 1.534]]}}, "structure_relaxed_by_dft": {"cubic_cell_side_angstrom": 12.906, "positions_angstrom": {"W": [[1.469, 10.38, 0.078], [9.893, 3.482, 8.08], [7.967, 7.542, 8.255], [7.332, 10.53, 12.731], [7.272, 0.652, 0.002], [0.025, 1.781, 1.012], [0.989, 10.398, 2.663], [2.129, 12.71, 0.976], [8.483, 3.058, 0.419], [12.777, 9.117, 5.277], [6.791, 5.09, 1.581], [4.892, 11.892, 12.676], [8.639, 6.687, 2.959], [9.28, 5.806, 0.63], [7.407, 5.023, 11.776], [11.144, 8.433, 3.276], [1.339, 5.456, 11.283], [5.742, 3.095, 12.64], [12.335, 2.911, 3.566], [6.879, 2.317, 2.312], [1.2, 2.968, 9.776], [9.385, 6.807, 10.725], [3.812, 10.773, 1.833], [11.786, 6.117, 12.516], [12.564, 7.923, 7.703], [11.54, 0.455, 5.126], [1.118, 5.402, 8.333], [0.99, 7.423, 3.654], [6.269, 6.947, 10.124], [11.578, 10.494, 7.337], [12.122, 11.915, 0.57], [9.21, 3.989, 3.07], [10.378, 6.216, 8.234], [7.435, 7.668, 12.511], [1.464, 7.868, 12.206], [2.683, 8.269, 1.633], [0.671, 11.634, 5.28], [11.33, 2.141, 9.848], [11.387, 10.992, 2.866], [2.923, 12.356, 3.675], [7.893, 9.236, 10.411], [6.523, 12.525, 2.133], [11.918, 4.84, 9.732], [10.298, 2.728, 5.145], [5.718, 4.261, 9.952], [12.372, 7.303, 10.222], [7.993, 4.888, 9.071], [10.353, 11.09, 5.253], [12.782, 8.167, 1.303], [9.385, 11.948, 0.448], [10.035, 4.127, 11.397], [11.289, 6.044, 2.376], [12.714, 3.401, 11.945], [3.332, 4.099, 10.521], [1.773, 6.984, 6.304], [11.081, 3.714, 1.165], [4.268, 3.668, 2.007], [1.602, 1.196, 5.129], [4.528, 1.084, 1.244], [10.59, 1.437, 12.341], [10.333, 8.848, 9.149], [2.196, 2.074, 2.63], [0.193, 0.196, 3.027], [2.636, 2.87, 12.842]], "Y": [[6.669, 7.859, 5.23], [0.579, 0.187, 8.072], [3.946, 12.527, 6.881], [2.161, 4.251, 4.842], [12.595, 3.027, 6.986], [5.286, 9.148, 8.032], [4.71, 1.698, 4.457], [0.591, 0.424, 11.31], [6.657, 2.378, 7.577], [4.06, 6.351, 3.47], [9.795, 8.276, 5.917], [4.682, 9.097, 11.918], [9.976, 0.977, 2.427], [12.769, 10.137, 10.355], [3.143, 2.877, 7.655], [4.323, 5.954, 12.723], [2.826, 7.427, 9.555], [8.073, 0.766, 4.919], [3.157, 9.354, 4.673], [5.961, 8.481, 2.02], [8.623, 5.112, 6.023], [4.203, 1.314, 10.665], [10.284, 9.024, 12.837], [8.538, 10.215, 2.894], [6.326, 11.842, 9.928], [6.32, 4.321, 4.355], [11.906, 5.758, 5.368], [10.037, 0.493, 7.667], [9.865, 11.756, 10.538], [4.932, 5.753, 7.346], [5.795, 11.199, 4.634], [2.924, 11.175, 10.378], [1.804, 9.974, 7.541], [8.215, 10.672, 7.457], [8.049, 2.044, 10.403], [1.222, 5.067, 1.57]]}}, "notes_on_the_results": {"known_limit": "A later test found that the cells of amorphous W₆₄Y₃₆ have partly unmixed. On average, W is 78% of the atoms in a cell's richer half and 45% in the other, where a random mix would give about 72% and 56%. The means over the cells may therefore depend on their size, and needn't be a uniform film's."}, "run_times": ["tight r²SCAN relaxation in our DFT code, 6 runs (100 atoms): 43 to 127 s each on 16 vCPUs (AMD EPYC, Intel Xeon).", "r²SCAN relaxations in our DFT code at a strain of each sign, 25 runs (100 atoms): 59 to 252 s each on 16 vCPUs (AMD EPYC, Intel Xeon)."]}